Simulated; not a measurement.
{"title": "Co-reactant's ligand exchange, on α-cristobalite SiO₂(101) with 4.9 single silanols per nm²: first MgCp₂ binds at O–H and loses Cp as CpH; and in this step N₂H₄ replaces the grafted group's Cp with NHNH₂, releasing CpH", "sort": "co-reactant's ligand exchange", "process": "Steps of this sort occur in a co-reactant's half-cycle of atomic layer deposition. These molecules and this surface are one of many combinations that were calculated for comparison, and need not be a working process.", "equation": "O–Mg(C₅H₅)* + N₂H₄ → O–Mg(NHNH₂)* + CpH", "notation": "A star marks what is bound to the surface. The atoms before a grafted atom count the surface's hydrogens that its ligands have taken, and it may be bonded to more. Cp is cyclopentadienyl.", "surface": "α-cristobalite SiO₂(101) with 4.9 single silanols per nm², carrying the product of O–H* + MgCp₂ → O–Mg(C₅H₅)* + CpH. Its Mg atom is bonded to one O and one OH of the face's own", "molecules": ["MgCp₂, bis(cyclopentadienyl)magnesium", "N₂H₄, hydrazine", "CpH, cyclopentadiene"], "series": [{"series": "on α-cristobalite SiO₂(101) with 4.9 single silanols per nm²: first M(C₅H₅)₂ binds at O–H and loses Cp as CpH; and in this step N₂H₄ replaces the grafted group's Cp with NHNH₂, releasing CpH", "what_changes": "the central atom M", "here": "Mg"}, {"series": "on α-cristobalite SiO₂(101) with 4.9 single silanols per nm²: first MgCp₂ binds at O–H and loses Cp as CpH; and in this step HY replaces the grafted group's Cp with Y, releasing CpH", "what_changes": "the molecule HY", "here": "N₂H₄"}], "method": {"slab": "The slab was cut from the bulk crystal, with two sheets of tetrahedra. Its lowest layers are held at the bulk's places, and their cut bonds are capped with H. Its top was annealed with the learned potential PET-MAD-S 1.6, and r²SCAN+rVV10 then chose among several forms. The cell has r²SCAN+rVV10's own lattice constants. For this record DFT relaxed all but the 40 held atoms of the slab's 122 (MgSi₃₂C₅H₂₀O₆₄), in a periodic cell of 12.86 by 12.86 Å at 99° (1.63 nm²) that is 25 Å high. Any DFT that went into making the slab beforehand, as for its lattice constants, was done in our DFT code, another plane-wave PAW code.", "dft": "Plane-wave PAW DFT in VASP 6.6.1, with a cutoff of 500 eV, the Γ point alone, Gaussian smearing of 0.01 eV and a dipole correction. Each gas is one molecule in a box, at the same cutoff. The PAW datasets are VASP's C_GW_new, H_GW, Mg, N_GW_new, O_GW_new and Si, whose projectors are applied in real space on slabs. Structures were converged on r²SCAN+rVV10's own forces, to 0.03 eV/Å unless a doubt says otherwise, by our optimiser, in which a learned potential only chooses the next point. Each energy is then a single point from a fresh start, with its total moment held at a whole number. Where a closed shell on a slab had orbitals that polarise easily, or a narrow gap, a start with opposed moments was tried too, and a triplet if that won, if the gap was narrow or, in r²SCAN+rVV10, if one atom had filled and empty levels close together. A molecule with a small gap was tried at other total moments. Other methods began from r²SCAN+rVV10's moments, and on a slab kept an open shell's total. The lowest state is given, and that search can miss a lower one. The values in HSE06-D3(BJ), rev-vdW-DF2 and RPBE are such single points on r²SCAN+rVV10's structures, and not those methods' own minima or saddles. RPBE has no dispersion term, so can put a state that dispersion binds, as it does a large adsorbed molecule, far too high. Short launches in RPBE start each run, seed its spins, and print the charges of r²SCAN+rVV10's orbitals, which they then hold still. Their energies and forces, of which VASP can warn, aren't used.", "search": "Paths were searched with the potential PET-MAD (PET-MAD-S 1.6, learned from r²SCAN without spin), with D3(BJ) added. From 4 choices of reacting atoms it relaxed 274 poses with the bonds half made, tried to climb from 37 of them to saddles, and drove the bonds from 20 other starts, and found 36 paths, repeats included. The choices were of these sorts: at the grafted Mg, with the molecule's hydrogen going straight to the C₅H₅; at the grafted Mg, with the molecule's proton passed on by an OH bonded to one Mg and one Si. A second learned potential made 162 further searches for saddles and relaxed 200 poses of the adsorbed gas. The path that is given began as the second potential's proposal. 5 of the lowest paths were then tried in DFT. The record gives one that runs downhill from the gas if there is one, and otherwise the lowest, preferring those without side reactions. Each saddle has a negative curvature in DFT, and was followed down on both sides. A lower path, or another reaction altogether, may exist. Any barrier between the gas and the path's start wasn't searched for in DFT.", "clusters": "A value “on a cluster” is the slab's in HSE06-D3(BJ), plus the named method's less HSE06-D3(BJ)'s on C5H16MgN2O5Si2, which is cut from each structure around the reacting atoms, with H on its 6 cut bonds. A gas is its own cluster. Those runs are PySCF's, all-electron and scalar-relativistic (X2C), with density fitting and no counterpoise correction. The functionals are in x2c-TZVPPall with added diffuse functions, and the VV10 and rVV10 terms are evaluated on densities that were converged without them. Whatever the cluster leaves out, such as most of a molecule's binding by dispersion, stays the hybrid's. As a test of the cut, the change from r²SCAN+rVV10 to HSE06-D3(BJ) in the reaction energy differs by 0.02 eV between cluster and slab, or 11% of that value. In six other cases, ωB97M-V's values on a cluster lay a mean 0.07 eV (6%) from its values on the whole slab in our DFT code, mostly binding more, and 0.19 eV (25%) for one adsorption.", "zero_point_terms": "They are harmonic, from the vibrations of 17 atoms at and around the reacting bonds, with all the others held. Each is for r²SCAN+rVV10's own states, and needn't suit a method whose value is between others. DFT's are from central differences of 0.03 Å, which soften the turning of an X–H, so that a free H₂'s or HF's reads up to about 200i cm⁻¹. "}, "known_errors": ["This sort of step missed our check against measurements. Against 4 measured apparent activation energies, of silanes with silica's OH and of water with Al–CH₃, with zero-point terms added, r²SCAN+rVV10 was off by 0.27 eV on average (31% of their mean size), and too low in 2. On the same structures the error was 0.26 eV (30%) in HSE06-D3(BJ), 0.28 eV (33%) in rev-vdW-DF2, 0.48 eV (56%) in RPBE. Of 5 differences over 0.3 eV between those cases, r²SCAN+rVV10 had the right sign in 3, and was off by 0.45 eV (55%) on average. One reference was measured in supercritical CO₂, and one is our slope through two measured rates. No barrier of a metal precursor, or on a nitride, was checked. As a rough test of energies, one molecule's ligand exchanges in r²SCAN+rVV10 released this share of a whole cycle's measured heat, which includes the film's condensation: 72% for Al₂O₃. These checks, and any counts of repeated searches, are from calculations in our DFT code, another code. On our DFT code's structures for 81 cases, VASP's barriers and energies differed from that code's by a mean 0.016 eV in r²SCAN+rVV10 (1.4% of their mean size), by 0.009 eV or less in HSE06-D3(BJ) and RPBE (under 1%), and by 0.031 eV in rev-vdW-DF2 (3%). In the 38 quickest of 64 cases that were repeated whole, r²SCAN+rVV10's values differed by a median 0.013 eV (1%). But three of those searches ended with another path or site, and had values up to fourfold, or 1.5 eV, apart.", "In 97 random steps of this kind, searched with one potential, a second search with twice the tries found a path more than 0.1 eV lower, or one with no barrier, in 16, where barriers averaged 0.9 eV. Three slower ones hadn't ended, and neither search can find a mechanism that wasn't among its routes.", "In our DFT code, a finer k-mesh moved barriers and reaction energies by under 0.01 eV on average (under 1%), and by 0.17 eV at most.", "Energies are electronic ones, extrapolated to no smearing, with no zero-point, thermal or entropy terms and no spin–orbit coupling. They hold for this slab and coverage, and the slab's size wasn't varied for this case."], "doubts": ["Some of these results are doubtful; see the notes after them."], "reacting_bonds": {"site_and_mechanism": "at the grafted Mg, with the molecule's hydrogen going straight to the C₅H₅", "bonds_to_form": ["H125–C114", "Mg112–N123"], "bonds_to_break": ["N123–H125"], "bonds_free_to_break_or_stay": ["Mg112–C113", "Mg112–C114", "Mg112–C115", "Mg112–C116", "Mg112–C117"]}, "outcome": "One saddle was found on the path. The path's largest rise is from the adsorbed complex to the products apart.", "values": [{"quantity": "barrier", "definition": "The energy of the saddle less that of the adsorbed complex. The path itself starts 0.05 eV above the latter, and no barrier between those two was calculated.", "eV": null}, {"quantity": "saddle's energy from the gas", "definition": "The energy of the saddle less that of the reactants apart. It's negative where the saddle lies below the gas's level.", "eV": null}, {"quantity": "reverse barrier, with further reactions", "definition": "The energy of the saddle less that of the path's end. It isn't that of the equation as written, since other bonds have changed too (in the path's end, H108–N124 formed).", "eV": null}, {"quantity": "largest rise, with further reactions", "definition": "Each method's own largest rise from one state to a later one, between the reactants and the products, among the states that it calculated. In r²SCAN+rVV10 it's from the adsorbed complex to the products apart. It isn't that of the equation as written, since other bonds have changed too (in the surface after the step, H108–N124 formed).", "eV": null}, {"quantity": "adsorption energy", "definition": "The energy of the adsorbed complex less that of the reactants apart. It's negative where the gas binds, before it reacts. Only places near the reacting sites were searched.", "eV": {"r²SCAN+rVV10": -1.18, "HSE06-D3(BJ)": -1.06, "rev-vdW-DF2": -1.07, "RPBE": -0.32, "ωB97M-V on a cluster": -1.1}}, {"quantity": "reaction energy, with further reactions", "definition": "The energy of the products apart less that of the reactants apart. It's negative where the step releases energy. The surface after was relaxed from this path's end, and may not be in its lowest form. It isn't that of the equation as written, since other bonds have changed too (in the surface after the step, H108–N124 formed).", "eV": {"r²SCAN+rVV10": 0.2, "HSE06-D3(BJ)": 0.27, "rev-vdW-DF2": 0.09, "RPBE": 0.3, "ωB97M-V on a cluster": 0.19}}, {"quantity": "reaction energy to the lowest product found", "definition": "The same equation's energy, to the lowest product of a separate search over sites and conformers, which a learned potential proposed and DFT relaxed. No path to that product was calculated. This case's series take this value. Its route or site, before it relaxed: at the grafted Mg, with the molecule's hydrogen going straight to the C₅H₅. In it Mg112 is bonded to O98, N123, O105, O78 and O104; N123 is bonded to H126, N124 and Mg112.", "eV": {"r²SCAN+rVV10": 1.19, "HSE06-D3(BJ)": 1.2, "rev-vdW-DF2": 1.06, "RPBE": 0.99}, "agreement": "The slab's 3 methods with dispersion agree on the sign, and span 0.14 eV, or 12% of r²SCAN+rVV10's value. RPBE, without dispersion, has the same sign as r²SCAN+rVV10."}, {"quantity": "reaction energy before anything leaves, with further reactions", "definition": "The energy of the path's end less that of the reactants apart. It isn't that of the equation as written, since other bonds have changed too (in the path's end, H108–N124 formed).", "eV": {"r²SCAN+rVV10": -0.57, "HSE06-D3(BJ)": -0.48, "rev-vdW-DF2": -0.6, "RPBE": 0.0, "ωB97M-V on a cluster": -0.53}}, {"quantity": "desorption energy of what leaves, with further reactions", "definition": "The energy of the products apart less that of the path's end. It includes the surface's relaxation afterwards, and no barrier to it was searched for. It isn't that of the equation as written, since other bonds have changed too (in the surface after the step, H108–N124 formed; in the path's end, H108–N124 formed).", "eV": {"r²SCAN+rVV10": 0.77, "HSE06-D3(BJ)": 0.75, "rev-vdW-DF2": 0.69, "RPBE": 0.31, "ωB97M-V on a cluster": 0.73}, "agreement": "The slab's 3 methods with dispersion agree on the sign, and span 0.08 eV, or 10% of r²SCAN+rVV10's value. RPBE, without dispersion, has the same sign as r²SCAN+rVV10.", "zero_point_term_to_add_eV": {"r²SCAN+rVV10": 0.0}}], "notes": ["No rate is given, since the barrier or the vibrations that were calculated don't support one.", "HSE06-D3(BJ)'s exact exchange is on VASP's coarser grid (PRECFOCK = Fast). "], "states": {"about": "All of these are r²SCAN+rVV10's, unless a key names another method. An atom's number is its place in the cell, and a bonded neighbour is any atom within about 1.3 times the sum of the covalent radii, which at a saddle can be a mere contact. Energies count from the surface before the step, with any arriving gas far away. An imaginary wavenumber is from DFT's curvature along a direction that the optimiser's model gave, so its size is roughly a lower limit. Stiff vibrations are the harmonic ones above 1300 cm⁻¹, of the atoms around the reacting bonds alone. A slab's gap and edges are those of the whole thin slab at its k-points, surface states and underside included, so they aren't the material's own. Where a molecule has no bound empty level, its LUMO is a state of its box. The dipole is the whole cell's, and is positive where its positive end is on top. Bader's charges are from VASP's smooth valence density, in basins that critic2 found, and in tests lay up to 0.23 e from those of our DFT code (about 6% of Si's, and 10% of H's). Bader's charges are left out where their basins were doubtful, and on a slab with covalent bonds between like atoms, where their signs can mislead. Hirshfeld's are on another scale, and are usually several times smaller. ", "in_order": [{"state": "the surface before the step", "is": "a minimum", "lengths_Å": {"Mg112–C113": 2.34, "Mg112–C114": 2.32, "Mg112–C115": 2.32, "Mg112–C116": 2.32, "Mg112–C117": 2.34}, "bonded_neighbours_Å": {"Mg112": "O98 1.90, O104 2.09, C115 2.32, C114 2.32, C116 2.32, C113 2.34, C117 2.34", "C113": "H118 1.08, C117 1.42, C114 1.42, Mg112 2.34", "C114": "H119 1.08, C115 1.42, C113 1.42, Mg112 2.32", "C115": "H120 1.08, C116 1.42, C114 1.42, Mg112 2.32", "C116": "H121 1.08, C115 1.42, C117 1.42, Mg112 2.32", "C117": "H122 1.08, C113 1.42, C116 1.42, Mg112 2.34"}, "hirshfeld_charges_e": {"Mg112": 0.51, "C113": -0.1, "C114": -0.09, "C115": -0.09, "C116": -0.09, "C117": -0.1}, "gap_eV": {"r²SCAN+rVV10": 4.19, "HSE06-D3(BJ)": 4.8}, "band_edges_from_the_vacuum_eV": {"r²SCAN+rVV10": {"highest_filled": -5.92, "lowest_empty": -1.74}, "HSE06-D3(BJ)": {"highest_filled": -6.37, "lowest_empty": -1.57}}, "dipole_e_Å": -0.12}, {"state": "the arriving gas", "is": "a molecule of N₂H₄", "lengths_Å": {"N123–H125": 1.02}, "stiff_vibrations_per_cm": [1328, 1666, 1680, 3418, 3430, 3524, 3530], "bonded_neighbours_Å": {"N123": "H126 1.01, H125 1.02, N124 1.43", "H125": "N123 1.02"}, "bader_charges_e": {"N123": -0.81, "H125": 0.4}, "hirshfeld_charges_e": {"N123": -0.2, "H125": 0.1}, "homo_lumo_gap_eV": {"r²SCAN+rVV10": 5.76, "HSE06-D3(BJ)": 6.31}}, {"state": "the adsorbed complex", "is": "a minimum off the path, the lowest that was found with the gas whole, which may lie at another site", "energy_eV": -1.18, "lengths_Å": {"N123–H125": 1.02, "N123–Mg112": 2.18, "H125–Mg112": 2.57}, "bonded_neighbours_Å": {"Mg112": "O98 1.95, O104 2.14, N123 2.18, C116 2.37, C115 2.38, C117 2.40, C114 2.41, C113 2.43", "N123": "H125 1.02, H126 1.02, N124 1.45, Mg112 2.18", "H125": "N123 1.02"}, "hirshfeld_charges_e": {"Mg112": 0.43, "N123": -0.12, "H125": 0.12}, "gap_eV": {"r²SCAN+rVV10": 3.81, "HSE06-D3(BJ)": 4.42}, "dipole_e_Å": 0.04}, {"state": "the path's start", "is": "a minimum", "energy_eV": -1.13, "lengths_Å": {"H125–C114": 2.63, "Mg112–N123": 2.23, "N123–H125": 1.02, "Mg112–C113": 2.37, "Mg112–C114": 2.43, "Mg112–C115": 2.44, "Mg112–C116": 2.38, "Mg112–C117": 2.33}}, {"state": "the saddle", "is": "a saddle", "energy_eV": -0.03, "lengths_Å": {"H125–C114": 1.27, "Mg112–N123": 2.06, "N123–H125": 1.56, "Mg112–C113": 2.69, "Mg112–C114": 3.02, "Mg112–C115": 3.03, "Mg112–C116": 2.59, "Mg112–C117": 2.36}, "angles_deg": {"N123–H125–C114": 165, "Mg112–C114–H125": 49, "H125–N123–Mg112": 81, "C113–Mg112–N123": 86, "C114–Mg112–N123": 64, "C115–Mg112–N123": 75, "C116–Mg112–N123": 102, "C117–Mg112–N123": 113}, "imaginary_wavenumber_per_cm": 545, "bonded_neighbours_Å": {"Mg112": "O98 1.86, O104 2.06, N123 2.06, C117 2.36, C116 2.59, C113 2.69", "C113": "H118 1.08, C117 1.38, C114 1.46, Mg112 2.69", "C114": "H119 1.09, H125 1.27, C113 1.46, C115 1.46", "C117": "H122 1.09, C113 1.38, C116 1.45, Mg112 2.36", "N123": "H126 1.02, N124 1.45, Mg112 2.06", "H125": "C114 1.27"}, "hirshfeld_charges_e": {"Mg112": 0.47, "C113": -0.04, "C114": -0.09, "C115": -0.05, "C116": -0.06, "C117": -0.07, "N123": -0.21, "H125": 0.05}, "gap_eV": {"r²SCAN+rVV10": 4.12, "HSE06-D3(BJ)": 4.97}, "dipole_e_Å": 0.64}, {"state": "the path's end", "is": "a minimum", "energy_eV": -0.57, "lengths_Å": {"H125–C114": 1.1, "Mg112–N123": 2.06, "N123–H125": 3.02, "Mg112–C113": 2.65, "Mg112–C114": 3.15, "Mg112–C115": 3.18, "Mg112–C116": 2.82, "Mg112–C117": 2.47}, "bonded_neighbours_Å": {"Mg112": "O98 1.87, O104 1.94, N123 2.06, C117 2.47, C113 2.65", "C113": "H118 1.08, C117 1.36, C114 1.50, Mg112 2.65", "C114": "H125 1.10, H119 1.10, C115 1.50, C113 1.50", "C115": "H120 1.08, C116 1.35, C114 1.50", "C116": "H121 1.08, C115 1.35, C117 1.47", "C117": "H122 1.08, C113 1.36, C116 1.47, Mg112 2.47", "N123": "H126 1.01, N124 1.46, Mg112 2.06", "H125": "C114 1.10"}, "hirshfeld_charges_e": {"Mg112": 0.46, "C113": -0.02, "C114": -0.07, "C115": -0.04, "C116": -0.03, "C117": -0.03, "N123": -0.23, "H125": 0.05}, "gap_eV": {"r²SCAN+rVV10": 3.94, "HSE06-D3(BJ)": 5.06}, "dipole_e_Å": 1.21, "other_bonds_since_the_reactants": "H108–N124 formed, and O104–H108 parted"}, {"state": "the surface after the step", "is": "a minimum", "lengths_Å": {"Mg112–N123": 2.08}, "stiff_vibrations_per_cm": [1392, 1484, 1609, 3326, 3422, 3495], "bonded_neighbours_Å": {"Mg112": "O98 1.85, O104 1.91, O78 2.40, N123 2.08, Si81 2.74", "N123": "H126 1.02, N124 1.46, Mg112 2.08"}, "bader_charges_e": {"Mg112": 1.67, "N123": -0.95}, "hirshfeld_charges_e": {"Mg112": 0.56, "N123": -0.22}, "gap_eV": {"r²SCAN+rVV10": 5.52, "HSE06-D3(BJ)": 6.25}, "band_edges_from_the_vacuum_eV": {"r²SCAN+rVV10": {"highest_filled": -6.64, "lowest_empty": -1.11}, "HSE06-D3(BJ)": {"highest_filled": -7.44, "lowest_empty": -1.19}}, "dipole_e_Å": 0.58, "other_bonds_since_the_reactants": "O78–Mg112 and H108–N124 formed, and O104–H108 parted"}, {"state": "the leaving gas", "is": "a molecule of C₅H₆", "lengths_Å": {"H125–C114": 1.1}, "bonded_neighbours_Å": {"C113": "H118 1.08, C117 1.35, C114 1.50", "C114": "H125 1.10, H119 1.10, C115 1.50, C113 1.50", "C115": "H120 1.08, C116 1.35, C114 1.50", "C116": "H121 1.08, C115 1.35, C117 1.46", "C117": "H122 1.08, C113 1.35, C116 1.46", "H125": "C114 1.10"}, "hirshfeld_charges_e": {"C113": -0.05, "C114": -0.07, "C115": -0.05, "C116": -0.06, "C117": -0.06, "H125": 0.06}, "homo_lumo_gap_eV": {"r²SCAN+rVV10": 4.14, "HSE06-D3(BJ)": 4.99}}]}, "structures": {"about": "Positions in Å of the reacting groups and the atoms that hold them, with the vacuum along +z. The slab is periodic in its plane, so two bonded atoms may be printed a cell apart. The minima and saddles are r²SCAN+rVV10's.", "the path's start": "O98 1.53 11.58 13.72; O104 4.70 11.78 14.28; H108 4.87 12.56 14.89; Mg112 2.77 11.25 15.17; C113 3.79 9.58 16.51; C114 3.33 10.55 17.43; C115 1.91 10.59 17.35; C116 1.50 9.64 16.38; C117 2.66 9.02 15.86; H118 4.82 9.31 16.32; H119 3.95 11.12 18.11; H120 1.26 11.21 17.95; H121 0.48 9.44 16.09; H122 2.68 8.24 15.11; N123 2.90 13.33 15.97; N124 4.01 14.10 15.44; H125 3.12 13.12 16.94; H126 2.04 13.87 15.94; H127 4.14 14.95 15.98; H128 3.72 14.41 14.51", "the path's end": "O98 1.46 11.24 13.86; O104 4.75 11.90 14.30; H108 4.67 13.49 14.89; Mg112 2.93 11.67 14.93; C113 3.81 9.95 16.75; C114 3.38 10.77 17.92; C115 1.89 10.79 17.81; C116 1.51 10.05 16.75; C117 2.71 9.50 16.10; H118 4.84 9.72 16.49; H119 3.71 10.30 18.86; H120 1.24 11.33 18.49; H121 0.50 9.88 16.40; H122 2.70 8.85 15.23; N123 2.86 13.58 15.71; N124 4.07 14.27 15.30; H125 3.83 11.78 17.93; H126 2.52 14.05 16.54; H127 4.58 14.70 16.07; H128 3.90 14.99 14.58"}, "notes_on_the_results": {"doubts": ["By the path's end, H108–N124 formed, and O104–H108 parted too. The equation doesn't show that, and the energies include it.", "Another proposed path, which might be lower, came to nothing in DFT. It reacted in another way first."]}, "run_times": ["search for the lowest product with the learned potential PET-MAD and D3(BJ), 2 runs (128 to 133 atoms): 602 to 857 s each on 16 vCPUs (AMD EPYC).", "first guesses at the step's saddles with the learned potential PET-MAD and D3(BJ), 2 runs (128 to 133 atoms): 649 to 655 s each on 16 vCPUs (AMD EPYC).", "relaxations with a learned potential, and not DFT, 3 runs (117 to 128 atoms): 36 to 51 s each on one shared H100.", "checks of the proposed structures with the learned potential PET-MAD and D3(BJ), 3 runs (128 to 133 atoms): 65 to 426 s each on 8 vCPUs (AMD EPYC, Intel Xeon).", "search for the step's paths with the learned potential PET-MAD and D3(BJ) (128 atoms): 10,032 s on 16 vCPUs (AMD EPYC).", "searches for saddles and their ends with a learned potential, and not DFT, 3 runs (128 atoms): 13 to 216 s each on one shared H100.", "single points of a molecule or a capped cluster in HSE06-D3(BJ), ωB97M-V, r²SCAN+rVV10, in a triple-zeta basis, in PySCF, 4 runs (25 to 31 atoms): 238 to 387 s each on 16 vCPUs (AMD EPYC, Intel Xeon).", "single points of a molecule or a capped cluster in HSE06-D3(BJ), ωB97M-V, r²SCAN+rVV10, in a triple-zeta basis, in PySCF, 3 runs (6 to 20 atoms): 22 to 201 s each on 8 vCPUs (AMD EPYC)."]}